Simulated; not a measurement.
{"formula": "Ag2CdO4", "space_group": "I4_1/a", "property": "Seebeck coefficient against doping and temperature", "of": {"carriers": "holes"}, "method": {"name": "Boltzmann equation at a constant relaxation time, on HSE06's bands with spin–orbit coupling", "program": "The DFT code and BoltzTraP2 26.3.1", "known_error": "In our only tests with gaps over 1 eV in r²SCAN, on three oxides and TiCoSb, whose gaps reach 2.2 eV, it fell short of all 14 measured coefficients, typically by a third. Our tests had bands that were fitted to HSE06's levels at fewer k-points."}, "notes": ["Each mass is that of one parabolic band with as many holes and the same conductivity or Seebeck coefficient.", "The values without an axis are for grains of all orientations side by side.", "While one sign of carrier conducts, the coefficient depends on how the relaxation time changes with energy, and not on its length. The second set of values has scattering in proportion to the density of states, which in doped crystals missed measurements by more, nearly always falling short, and sometimes had the wrong sign.", "Doping only moves the Fermi level in the static crystal's bands, which is crude at 10²¹ per cm³. Phonon drag and polarons are left out, and whether the crystal can be so doped or so heated isn't calculated.", "The remaining notes are on the crystal's structure and ground state.", "The gap of an oxide of Zn, Cd, In or tetravalent Sn in r²SCAN is often half the real one."], "caution": "Some of these results are doubtful; see the notes after them.", "structure": {"origin_choice": 2, "cell": {"a": 5.874, "c": 10.033}, "sites": [["Ag", "8c", 0, 0, 0], ["Cd", "4b", 0, 0.25, 0.625], ["O", "16f", 0.1541, 0.0503, 0.8245]], "relaxed_in": "r²SCAN", "starting_structure": "a guess, made by putting other elements into another crystal's structure, and relaxing or resizing it with learned potentials"}, "values": {"net_doping_per_cm3": [1e+18, 1e+19, 1e+20, 1e+21], "seebeck_coefficient_microvolt_per_K": {"300 K": [807, 609, 411, 215], "600 K": [865, 667, 469, 271], "900 K": [900, 702, 504, 306]}, "seebeck_coefficient_with_scattering_by_density_of_states_microvolt_per_K": {"300 K": [758, 560, 364, 186], "600 K": [863, 665, 467, 273], "900 K": [907, 709, 511, 314]}, "seebeck_coefficient_by_axis_microvolt_per_K": {"a": {"300 K": [809, 610, 412, 216], "600 K": [860, 662, 463, 265], "900 K": [895, 697, 499, 300]}, "c": {"300 K": [802, 603, 405, 213], "600 K": [883, 684, 486, 290], "900 K": [916, 717, 519, 321]}}, "conductivity_over_relaxation_time_1e18_per_ohm_m_s": {"300 K": [0.0044, 0.044, 0.44, 4.1], "600 K": [0.0031, 0.031, 0.31, 3.0], "900 K": [0.0026, 0.026, 0.26, 2.6]}, "conductivity_over_relaxation_time_by_axis_1e18_per_ohm_m_s": {"a": {"300 K": [0.0051, 0.051, 0.51, 4.8], "600 K": [0.0036, 0.036, 0.35, 3.4], "900 K": [0.003, 0.03, 0.29, 2.9]}, "c": {"300 K": [0.0029, 0.029, 0.29, 2.6], "600 K": [0.0022, 0.022, 0.22, 2.1], "900 K": [0.002, 0.02, 0.2, 2.0]}}, "fermi_level_below_the_valence_band_top_eV": {"300 K": [-0.18, -0.13, -0.07, 0.0], "600 K": [-0.42, -0.3, -0.19, -0.06], "900 K": [-0.67, -0.49, -0.32, -0.13]}, "conductivity_mass_in_electron_masses": {"300 K": [6.4, 6.4, 6.5, 7.0], "600 K": [9.1, 9.1, 9.1, 9.4], "900 K": [11, 11, 11, 11]}, "seebeck_mass_in_electron_masses": {"300 K": [11, 11, 11, 11], "600 K": [8.9, 8.9, 8.9, 8.7], "900 K": [7.8, 7.8, 7.8, 7.7]}, "highest_power_factor_over_relaxation_time_1e10_W_per_m_K2_s": {"300 K": 19, "600 K": 22, "900 K": 24}, "doping_at_that_power_factor_per_cm3": {"300 K": 1e+21, "600 K": 1e+21, "900 K": 1e+21}, "seebeck_coefficient_at_that_power_factor_microvolt_per_K": {"300 K": 215, "600 K": 271, "900 K": 306}, "gap_of_these_bands_eV": 2.15}, "ground_state": {"method": "r²SCAN", "program": "dft", "energy_above_hull_meV_per_atom": 0, "magnetic_order": "none"}, "notes_on_the_results": {"notes": ["The holes are so heavy that they may hop rather than move in bands, which the calculation assumes.", "HSE06's levels were calculated at every k-point. A rough fit to them, from r²SCAN's bands, served only to choose the first of those k-points.", "The bands have a gap of 2.15 eV, against a gap of 1.12 eV in r²SCAN with spin–orbit coupling.", "Within 0.3 eV of their top, the valence bands have maxima at Γ (one valley), at a point near k = (0.62, 0.08, 0.01) (4 valleys, 0.02 eV lower), at Γ (one valley, 0.04 eV lower), at a point near k = (0.36, 0.1, 0.01) (4 valleys, 0.10 eV lower) and further off at other points. Here k is in the reciprocal axes of the conventional cell. Valleys with a barrier of under 15 meV between them count as one. Where two bands cross, the interpolation can make the crossing look like a valley.", "The sums count the calculated bands' states within 1.2 eV of the band edges, with BoltzTraP2's limit on the Fermi function's argument (fd._FD_XMAX) set to 60. For the second set, our script finds the mean squared velocity at each energy in bins of 0.005 meV, on up to eight randomly shifted k-meshes.", "BoltzTraP2 interpolated the bands from 120 k-points that symmetry leaves distinct, and misses further points near the edges by about 2 meV. As a check, the sums were repeated with those further points in the interpolation, with other random shifts. That changes the given tables of Seebeck coefficients and conductivities by 3% or less, with a coefficient's size taken as at least 86 μV/K and at most 500.", "The highest power factor is sought among the dopings of 10¹⁷ to 10²¹ per cm³ that give the coefficient the carriers' own sign, and leave the Fermi level within 0.5 eV of the gap. At 300, 600 and 900 K it is still rising at one of those limits."]}, "run_times": {"this_property": ["r²SCAN+SOC single point with band energies, 5 runs (14 atoms, 4×4×4 k-mesh): from 9 s (bands at 4 k-points) to 36 s (bands at 74 k-points) on 16 vCPUs (AMD EPYC), summing to 93 s.", "Gaussian-process model of a hybrid's correction to the bands, 4 runs: 1 to 2 s each on 4 vCPUs (AMD EPYC), summing to 5 s.", "HSE06+SOC single point with band energies, 8 runs (14 atoms, 3×3×3 k-mesh, light settings): from 98 s (bands at 9 k-points) to 5.7 min (bands at 56 k-points) on 16 vCPUs, summing to 27 min.", "BoltzTraP2, band interpolation and Boltzmann transport, 2 runs (14 atoms, 13 bands): 18 s (152 irreducible k-points) and 26 s (120 irreducible k-points) on 4 vCPUs (AMD EPYC).", "BoltzTraP2, band interpolation and search for valleys (14 atoms, 13 bands, 120 irreducible k-points): 3 s on 4 vCPUs (AMD EPYC).", "Together these used 7.6 vCPU-hours."]}}